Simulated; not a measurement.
{"material": "amorphous Er₀.₅Mg₀.₅O₀.₉₁N₀.₂₃ on monolayer WSe₂", "family": "amorphous insulators on monolayer channels", "design": {"channel": "WSe2", "host": "Er", "guest": "Mg", "share": 0.5, "nitrogen": 0.2}, "what": "one periodic stack of amorphous Er₀.₅Mg₀.₅O₀.₉₁N₀.₂₃ and monolayer WSe₂, with two interfaces", "formula": "Er31Mg31W12H8N15O59Se24", "method": "A stack is periodic, with one perfect trigonal prismatic sheet of 12 formula units between the two faces of a film of the insulator. The film was melted and quenched alone by the learned potential PET-MAD, with every mass set to 25 u, and four hydrogens on each face, which extra anions balance (two H₂O in an oxide). Restraints kept it within 21 Å, the anions apart, and each hydrogen on an anion near its face. That potential, with D3's dispersion, laid the sheet on the film and set the stack's height. Then r²SCAN+rVV10 relaxed its atoms for up to about eight steps at Γ, and r²SCAN at one other k-point lined up the sheet and the film's middle by the potentials at their atoms. The insulator's edges are medians over 6 cells of the glass alone, which PET-MAD quenched and r²SCAN relaxed. They are from PBE0 with 1/ε∞ of exact exchange, in one snapshot of PET-MAD's zero-point and 300 K vibrations. The sheet is cut from the 2H crystal, as r²SCAN+rVV10 relaxes that. Its edges are the free sheet's in HSE06, each moved as spin–orbit coupling moves r²SCAN's. The code is our DFT code, but for the crystal, the spin–orbit shifts and the glass's ε∞, which are VASP's.", "check_against_measurements": {"summary": "This method failed its check, against 20 barriers for holes by photoemission on MoS₂ and WS₂ of one or more layers. A change of insulator was 1.31 eV off (root mean square), where 0.5 was allowed and predicting no change gives 1.28. The values were 1.0 eV off, and the worst, one each of TiO₂ and ZnO, 2.5 eV. Three changes of channel on silica were 0.95 eV off, against 0.57. Six conduction edges by internal photoemission were from 0.4 eV too low to 1.4 eV too high. These figures are from before hydrogen was tethered to the anions in the melt. The channel's gap, which the barrier for electrons subtracts, is unchecked, as are the density, the permittivity and the bonds.", "properties": {}}, "known_limit": "Where our DFT code holds a lanthanide's 4f shell in the core, it uses pslibrary's PAW files with an added f projector. That projector was set by agreement with VASP, so a repeat in VASP isn't wholly independent.", "caveats": ["The barriers rest on the dipoles of the film's faces, which the potential and the assumed amount of hydrogen set, and the standard errors leave that out. The potential feels no long-range field, and nothing keeps a film unpolarised. So a stack's barriers are for the film's middle, between faces whose own can differ by 2 eV. An insulator that is grown on a sheet may meet it quite differently, and its screening of the sheet's gap isn't included.", "A stack has a gap if r²SCAN gives it over 0.3 eV at its one k-point. The others are averaged in, and the mean is unsound if they are the majority.", "The learned potential treated Er as Y. DFT has Er with its 4f shell in the core, so the edges leave out any 4f levels.", "By our own rule, a cell is partly crystallised if its cations' strongest Bragg peak is over half a perfect crystal's. Glassy ones have 0.15 to 0.4 of it, and some lie between.", "The hybrid's gaps of these glasses can miss those of real films by about 2 eV either way. Silica's is 9.9 eV against a measured 8.9 (Afanas'ev and Stesmans, 2000).", "The quick quench leaves defects in some films, such as molecules of water, or silicon with under four anions."], "this_stack": {"electron_barrier_ev": 1.857, "hole_barrier_ev": 0.249, "r2scan_gap_at_one_k_point_ev": 0.929}, "mean_of_all_stacks": {"electron_barrier_ev": 2.204, "hole_barrier_ev": -0.1, "percent_with_a_gap": 87.5}, "partly_crystallised": false, "strongest_bragg_peak_of_the_cations": 0.269, "closest_pair_across_without_hydrogen": {"atoms": "Se–Mg", "angstrom": 2.74}, "hydrogens_on_no_anion": 0, "oxygens_with_two_or_more_hydrogens": 0, "quench_ps": 15.3, "structure_from_learned_potential": {"lattice_angstrom": [[11.424, 0.0, 0.0], [-5.712, 9.894, 0.0], [0.0, 0.0, 25.656]], "sites_fractional": [["W", 0.1522, 0.6676, 0.0739], ["Se", 0.8187, 0.3335, 0.0089], ["Se", 0.8201, 0.3342, 0.1392], ["W", 0.3186, 0.9984, 0.074], ["Se", 0.9848, 0.666, 0.0093], ["Se", 0.9848, 0.6655, 0.1392], ["W", 0.1508, 0.1664, 0.0735], ["Se", 0.8189, 0.8337, 0.0095], ["Se", 0.8177, 0.8327, 0.1393], ["W", 0.3199, 0.502, 0.0727], ["Se", 0.9854, 0.1662, 0.0086], ["Se", 0.9866, 0.168, 0.1392], ["W", 0.4836, 0.8326, 0.0741], ["Se", 0.1518, 0.5005, 0.0085], ["Se", 0.1528, 0.5002, 0.1368], ["W", 0.4858, 0.3333, 0.0729], ["Se", 0.1505, 0.9979, 0.0099], ["Se", 0.1496, 0.9973, 0.1373], ["W", 0.6513, 0.6676, 0.0737], ["Se", 0.3184, 0.3327, 0.0085], ["Se", 0.3193, 0.3356, 0.1368], ["W", 0.821, 0.0011, 0.0745], ["Se", 0.4863, 0.6687, 0.0082], ["Se", 0.4845, 0.6668, 0.1388], ["W", 0.6538, 0.1694, 0.0743], ["Se", 0.318, 0.8328, 0.0089], ["Se", 0.3182, 0.8329, 0.1394], ["W", 0.8188, 0.4993, 0.074], ["Se", 0.4855, 0.1653, 0.0089], ["Se", 0.4862, 0.167, 0.1381], ["W", 0.9829, 0.8308, 0.0743], ["Se", 0.6524, 0.5008, 0.0087], ["Se", 0.6515, 0.5001, 0.1376], ["W", 0.985, 0.3328, 0.0735], ["Se", 0.6532, 0.0016, 0.0116], ["Se", 0.6523, 0.0004, 0.1389], ["N", 0.8142, 0.1208, 0.4878], ["Mg", 0.6162, 0.0272, 0.7781], ["Mg", 0.4453, 0.2207, 0.3987], ["O", 0.231, 0.4446, 0.4927], ["Mg", 0.1034, 0.9467, 0.8502], ["Mg", 0.665, 0.0251, 0.9066], ["Er", 0.1622, 0.6971, 0.7729], ["Er", 0.2109, 0.1291, 0.6242], ["Mg", 0.668, 0.5118, 0.4209], ["N", 0.0285, 0.9961, 0.6819], ["Er", 0.2165, 0.9349, 0.4436], ["O", 0.5987, 0.8488, 0.7947], ["N", 0.9524, 0.5194, 0.7811], ["Mg", 0.1717, 0.8156, 0.3307], ["Er", 0.3968, 0.4457, 0.5729], ["N", 0.494, 0.2243, 0.3153], ["Mg", 0.7992, 0.4801, 0.5917], ["O", 0.3023, 0.2762, 0.414], ["O", 0.1642, 0.196, 0.3186], ["N", 0.3582, 0.3287, 0.6559], ["O", 0.4193, 0.4753, 0.2762], ["N", 0.9111, 0.4108, 0.6595], ["N", 0.4061, 0.5119, 0.8721], ["O", 0.7671, 0.1629, 0.8573], ["O", 0.1272, 0.4818, 0.2619], ["O", 0.209, 0.5512, 0.7119], ["Er", 0.4817, 0.0171, 0.3299], ["O", 0.8108, 0.5859, 0.3706], ["Mg", 0.8243, 0.8548, 0.8755], ["Er", 0.5668, 0.8261, 0.6103], ["N", 0.954, 0.9886, 0.8168], ["O", 0.7396, 0.4191, 0.8831], ["Er", 0.8981, 0.816, 0.401], ["O", 0.9283, 0.9949, 0.3654], ["Mg", 0.2793, 0.1099, 0.3053], ["O", 0.0073, 0.2585, 0.3929], ["O", 0.5311, 0.4819, 0.4847], ["O", 0.9919, 0.4729, 0.4365], ["Er", 0.0035, 0.2899, 0.309], ["Er", 0.6252, 0.9129, 0.458], ["Mg", 0.8599, 0.6524, 0.2945], ["O", 0.2646, 0.5002, 0.3673], ["N", 0.2272, 0.8293, 0.5133], ["O", 0.8795, 0.7143, 0.7484], ["O", 0.8558, 0.3537, 0.3381], ["Er", 0.6982, 0.6668, 0.5252], ["Mg", 0.3806, 0.9952, 0.8676], ["O", 0.0661, 0.7516, 0.4015], ["Mg", 0.3601, 0.0177, 0.7671], ["O", 0.861, 0.6395, 0.6441], ["Mg", 0.0038, 0.0196, 0.2936], ["O", 0.2988, 0.1429, 0.7567], ["Mg", 0.7037, 0.6658, 0.6403], ["O", 0.7179, 0.0454, 0.6179], ["Mg", 0.7037, 0.1162, 0.5496], ["N", 0.6419, 0.246, 0.5752], ["Er", 0.9885, 0.3694, 0.7392], ["O", 0.9566, 0.7841, 0.8881], ["O", 0.4311, 0.9147, 0.7277], ["O", 0.6478, 0.0275, 0.381], ["O", 0.1082, 0.9228, 0.2847], ["O", 0.3685, 0.2415, 0.552], ["O", 0.885, 0.0941, 0.2738], ["O", 0.4233, 0.7348, 0.4507], ["O", 0.0261, 0.6395, 0.3017], ["N", 0.6233, 0.7547, 0.6858], ["Mg", 0.9604, 0.5505, 0.3727], ["O", 0.4959, 0.6623, 0.5519], ["Er", 0.1019, 0.1161, 0.7556], ["Mg", 0.2696, 0.4651, 0.8135], ["O", 0.6159, 0.3211, 0.6865], ["O", 0.6091, 0.4968, 0.5937], ["Er", 0.3184, 0.6985, 0.5275], ["Er", 0.3422, 0.6311, 0.2971], ["O", 0.146, 0.7659, 0.6904], ["Er", 0.7761, 0.8323, 0.7599], ["O", 0.5308, 0.5126, 0.3744], ["Er", 0.8171, 0.2508, 0.4197], ["Er", 0.3992, 0.0198, 0.548], ["Mg", 0.0963, 0.1462, 0.3951], ["O", 0.3561, 0.054, 0.6283], ["O", 0.7209, 0.7797, 0.4502], ["O", 0.5525, 0.7568, 0.306], ["O", 0.1007, 0.2976, 0.7882], ["Mg", 0.6081, 0.6153, 0.3088], ["Mg", 0.3269, 0.8932, 0.6643], ["O", 0.2248, 0.4646, 0.6097], ["Mg", 0.5452, 0.5247, 0.821], ["Mg", 0.9963, 0.8029, 0.6858], ["Mg", 0.5113, 0.2874, 0.6207], ["Er", 0.8384, 0.5987, 0.8303], ["O", 0.6452, 0.3241, 0.4195], ["O", 0.4058, 0.1253, 0.4702], ["N", 0.0763, 0.0136, 0.4572], ["Er", 0.8884, 0.0107, 0.6269], ["O", 0.7103, 0.6965, 0.8304], ["O", 0.5167, 0.1113, 0.8119], ["Mg", 0.6914, 0.3795, 0.3336], ["O", 0.4121, 0.495, 0.757], ["N", 0.7995, 0.5466, 0.5102], ["Er", 0.7385, 0.9346, 0.3233], ["O", 0.3091, 0.1548, 0.2317], ["O", 0.2196, 0.8859, 0.8153], ["Mg", 0.6887, 0.2722, 0.8315], ["Er", 0.0118, 0.6294, 0.4909], ["O", 0.0764, 0.5507, 0.5538], ["O", 0.4701, 0.9134, 0.8995], ["Er", 0.4978, 0.354, 0.2441], ["O", 0.3321, 0.8187, 0.3032], ["Mg", 0.3356, 0.3736, 0.3435], ["Er", 0.4604, 0.3326, 0.733], ["Mg", 0.2897, 0.4473, 0.6827], ["O", 0.3127, 0.6594, 0.81], ["O", 0.3027, 0.0022, 0.3644], ["O", 0.6908, 0.5015, 0.2744], ["Er", 0.0649, 0.3474, 0.5523], ["O", 0.6895, 0.8721, 0.9097], ["O", 0.3502, 0.7726, 0.6163], ["O", 0.5339, 0.9358, 0.5328], ["Er", 0.1259, 0.5935, 0.6391], ["Er", 0.4208, 0.5475, 0.4354], ["Mg", 0.1315, 0.4277, 0.4247], ["O", 0.6474, 0.4422, 0.7867], ["N", 0.8018, 0.1608, 0.7416], ["O", 0.7684, 0.8217, 0.5859], ["Mg", 0.899, 0.144, 0.8172], ["Er", 0.4475, 0.7212, 0.7378], ["Er", 0.493, 0.7466, 0.8713], ["N", 0.0505, 0.1476, 0.5713], ["O", 0.2629, 0.0631, 0.8919], ["Er", 0.5936, 0.333, 0.5066], ["Mg", 0.9527, 0.0544, 0.502], ["Er", 0.7204, 0.2071, 0.6647], ["Er", 0.8087, 0.5072, 0.7145], ["O", 0.8072, 0.7839, 0.3107], ["Mg", 0.2621, 0.1923, 0.4855], ["H", 0.1216, 0.4754, 0.2241], ["H", 0.0507, 0.5861, 0.2793], ["H", 0.1247, 0.9096, 0.2489], ["H", 0.2367, 0.1446, 0.2098], ["H", 0.3926, 0.4564, 0.9048], ["H", 0.7722, 0.4059, 0.9159], ["H", 0.9786, 0.763, 0.9219], ["H", 0.2811, 0.1385, 0.9134]]}, "structure_after_r2scan": {"lattice_angstrom": [[11.424, 0.0, 0.0], [-5.712, 9.894, 0.0], [0.0, 0.0, 25.656]], "sites_fractional": [["W", 0.1431, 0.6869, 0.0746], ["Se", 0.8092, 0.3522, 0.009], ["Se", 0.8096, 0.3518, 0.1401], ["W", 0.3085, 0.0178, 0.0749], ["Se", 0.9749, 0.6846, 0.0101], ["Se", 0.975, 0.684, 0.1401], ["W", 0.1416, 0.185, 0.0747], ["Se", 0.8091, 0.8517, 0.0092], ["Se", 0.8076, 0.8511, 0.1407], ["W", 0.3105, 0.5197, 0.0734], ["Se", 0.9755, 0.1843, 0.009], ["Se", 0.9759, 0.1857, 0.1402], ["W", 0.4733, 0.8505, 0.0742], ["Se", 0.1421, 0.5192, 0.009], ["Se", 0.1431, 0.5187, 0.1381], ["W", 0.4749, 0.3515, 0.074], ["Se", 0.1403, 0.0169, 0.0102], ["Se", 0.1398, 0.0163, 0.1394], ["W", 0.6417, 0.6866, 0.0742], ["Se", 0.3082, 0.3508, 0.0088], ["Se", 0.309, 0.3538, 0.1388], ["W", 0.8108, 0.018, 0.075], ["Se", 0.4763, 0.6867, 0.0081], ["Se", 0.4745, 0.6852, 0.1396], ["W", 0.6436, 0.1873, 0.0745], ["Se", 0.3083, 0.8526, 0.0088], ["Se", 0.3088, 0.852, 0.1403], ["W", 0.8084, 0.5172, 0.0747], ["Se", 0.475, 0.1843, 0.0092], ["Se", 0.4772, 0.1857, 0.1393], ["W", 0.9729, 0.8501, 0.0752], ["Se", 0.6423, 0.5191, 0.0091], ["Se", 0.6414, 0.5187, 0.1392], ["W", 0.9747, 0.3506, 0.0741], ["Se", 0.6433, 0.019, 0.0111], ["Se", 0.642, 0.0182, 0.1393], ["N", 0.8138, 0.1127, 0.4872], ["Mg", 0.6061, 0.0124, 0.7704], ["Mg", 0.4434, 0.2106, 0.3998], ["O", 0.2366, 0.4398, 0.4937], ["Mg", 0.1039, 0.9385, 0.8467], ["Mg", 0.664, 0.0148, 0.9049], ["Er", 0.1707, 0.6969, 0.7683], ["Er", 0.2144, 0.1274, 0.622], ["Mg", 0.6764, 0.5074, 0.4247], ["N", 0.0334, 0.9975, 0.6795], ["Er", 0.2167, 0.9288, 0.4452], ["O", 0.6005, 0.8431, 0.7916], ["N", 0.9621, 0.5254, 0.7772], ["Mg", 0.1754, 0.8092, 0.3336], ["Er", 0.402, 0.4437, 0.5723], ["N", 0.494, 0.2159, 0.3141], ["Mg", 0.7917, 0.4783, 0.5885], ["O", 0.3009, 0.2655, 0.415], ["O", 0.1581, 0.1842, 0.3202], ["N", 0.3591, 0.3238, 0.6543], ["O", 0.4215, 0.4677, 0.2802], ["N", 0.9189, 0.4066, 0.6597], ["N", 0.4097, 0.5095, 0.8688], ["O", 0.7895, 0.1656, 0.8663], ["O", 0.137, 0.4683, 0.2674], ["O", 0.2132, 0.5517, 0.7104], ["Er", 0.4825, 0.0095, 0.3326], ["O", 0.813, 0.5813, 0.3716], ["Mg", 0.8252, 0.8505, 0.872], ["Er", 0.5739, 0.828, 0.6089], ["N", 0.9576, 0.9872, 0.8133], ["O", 0.7494, 0.4086, 0.8727], ["Er", 0.8992, 0.809, 0.4057], ["O", 0.9223, 0.9842, 0.3707], ["Mg", 0.2789, 0.1038, 0.3047], ["O", 0.0088, 0.2529, 0.3942], ["O", 0.5262, 0.4749, 0.4887], ["O", 0.9919, 0.4654, 0.4388], ["Er", 0.0003, 0.2767, 0.3118], ["Er", 0.6262, 0.9079, 0.4595], ["Mg", 0.8625, 0.646, 0.297], ["O", 0.2722, 0.4978, 0.3716], ["N", 0.2297, 0.8249, 0.5137], ["O", 0.8796, 0.7113, 0.7449], ["O", 0.8576, 0.3453, 0.3403], ["Er", 0.6949, 0.6619, 0.5248], ["Mg", 0.379, 0.9799, 0.8663], ["O", 0.0677, 0.7459, 0.4041], ["Mg", 0.3651, 0.0186, 0.7664], ["O", 0.8625, 0.6353, 0.6417], ["Mg", 0.9937, 0.9977, 0.298], ["O", 0.3076, 0.1481, 0.7569], ["Mg", 0.7078, 0.666, 0.639], ["O", 0.7279, 0.0485, 0.6191], ["Mg", 0.7081, 0.1162, 0.5497], ["N", 0.648, 0.2488, 0.5733], ["Er", 0.9906, 0.3717, 0.7389], ["O", 0.9541, 0.7753, 0.8836], ["O", 0.4298, 0.9073, 0.7261], ["O", 0.6462, 0.0209, 0.3831], ["O", 0.1159, 0.918, 0.2862], ["O", 0.373, 0.2397, 0.552], ["O", 0.8782, 0.0812, 0.2785], ["O", 0.427, 0.7303, 0.453], ["O", 0.0298, 0.6331, 0.3037], ["N", 0.6298, 0.7579, 0.6843], ["Mg", 0.9609, 0.5429, 0.3747], ["O", 0.4989, 0.6607, 0.5529], ["Er", 0.1089, 0.1146, 0.7531], ["Mg", 0.2731, 0.4627, 0.8098], ["O", 0.6206, 0.3201, 0.6833], ["O", 0.6118, 0.4977, 0.5927], ["Er", 0.3228, 0.6954, 0.5292], ["Er", 0.3469, 0.624, 0.3033], ["O", 0.1474, 0.7602, 0.6871], ["Er", 0.7788, 0.8262, 0.7576], ["O", 0.5338, 0.5036, 0.3785], ["Er", 0.8192, 0.245, 0.4214], ["Er", 0.3996, 0.0111, 0.547], ["Mg", 0.0951, 0.1367, 0.3967], ["O", 0.3572, 0.0503, 0.6261], ["O", 0.7174, 0.7731, 0.4501], ["O", 0.5556, 0.7466, 0.3121], ["O", 0.1041, 0.2942, 0.7824], ["Mg", 0.6123, 0.6075, 0.3135], ["Mg", 0.3291, 0.889, 0.662], ["O", 0.2302, 0.464, 0.6089], ["Mg", 0.5485, 0.5237, 0.8164], ["Mg", 0.9997, 0.8007, 0.6832], ["Mg", 0.5103, 0.2771, 0.6188], ["Er", 0.8391, 0.593, 0.8245], ["O", 0.6446, 0.3145, 0.4205], ["O", 0.4058, 0.1174, 0.4718], ["N", 0.0755, 0.0032, 0.4583], ["Er", 0.8947, 0.0085, 0.623], ["O", 0.7129, 0.6947, 0.8266], ["O", 0.5208, 0.0959, 0.8132], ["Mg", 0.6926, 0.3708, 0.3358], ["O", 0.4155, 0.4943, 0.7531], ["N", 0.8003, 0.5491, 0.505], ["Er", 0.7378, 0.9262, 0.3291], ["O", 0.2985, 0.168, 0.2309], ["O", 0.2213, 0.8807, 0.8114], ["Mg", 0.709, 0.2527, 0.824], ["Er", 0.0158, 0.6249, 0.4914], ["O", 0.0846, 0.5488, 0.5529], ["O", 0.4672, 0.8981, 0.9004], ["Er", 0.4994, 0.3499, 0.2481], ["O", 0.3372, 0.8115, 0.3068], ["Mg", 0.3347, 0.366, 0.347], ["Er", 0.4664, 0.3344, 0.729], ["Mg", 0.2883, 0.4409, 0.6819], ["O", 0.3193, 0.6588, 0.807], ["O", 0.3081, 0.9972, 0.367], ["O", 0.6931, 0.4958, 0.2757], ["Er", 0.0761, 0.3494, 0.5528], ["O", 0.6889, 0.8616, 0.9093], ["O", 0.3576, 0.7694, 0.6155], ["O", 0.5373, 0.9332, 0.5337], ["Er", 0.1288, 0.5882, 0.6381], ["Er", 0.4259, 0.5455, 0.4378], ["Mg", 0.1337, 0.4219, 0.4267], ["O", 0.6534, 0.4515, 0.7786], ["N", 0.7904, 0.1794, 0.7486], ["O", 0.7713, 0.8216, 0.5834], ["Mg", 0.903, 0.1432, 0.8168], ["Er", 0.4503, 0.7149, 0.7343], ["Er", 0.495, 0.7415, 0.866], ["N", 0.0584, 0.1476, 0.5696], ["O", 0.2577, 0.0419, 0.894], ["Er", 0.5865, 0.3232, 0.5059], ["Mg", 0.9537, 0.0507, 0.502], ["Er", 0.729, 0.2119, 0.6644], ["Er", 0.8134, 0.5061, 0.7116], ["O", 0.8186, 0.7855, 0.3106], ["Mg", 0.2592, 0.1853, 0.4871], ["H", 0.1315, 0.4646, 0.2298], ["H", 0.0551, 0.5798, 0.2818], ["H", 0.1248, 0.9001, 0.2501], ["H", 0.2258, 0.1868, 0.2263], ["H", 0.4008, 0.4548, 0.9014], ["H", 0.7912, 0.3911, 0.902], ["H", 0.9787, 0.7539, 0.9167], ["H", 0.2845, 0.1278, 0.9096]]}, "definitions": "The barrier for holes is the channel's valence edge less the insulator's, and that for electrons is the insulator's conduction edge less the channel's. By our own rule, the glass's valence edge passes over one filled level for every 20 anions, which in oxides usually puts it 0.2 to 0.7 eV under the highest, and with nitrogen can put it further. Its conduction edge passes over up to as many empty levels that are spread over fewer than ten atoms.", "run_times": ["r²SCAN and HSE06 on the channel in our DFT code, 2 runs (3 to 12 atoms): 24 to 45 s each on 16 vCPUs (AMD EPYC, Intel Xeon).", "melt, quench and vibrations of the glass with PET-MAD, 6 runs (111 atoms): 1,550 to 1,617 s each on 4 vCPUs (AMD EPYC).", "r²SCAN relaxation of the glass in our DFT code, 6 runs (111 atoms): 179 to 303 s each on 16 vCPUs (AMD EPYC, Intel Xeon).", "levels of the glass in our DFT code, once with HSE06 and twice with dielectric-dependent PBE0, 6 runs (111 atoms): 250 to 359 s each on 16 vCPUs (AMD EPYC).", "melt and quench of the film with PET-MAD, 16 runs (144 atoms): 1,059 to 2,500 s each on 4 vCPUs (AMD EPYC, Intel Xeon).", "relaxation of the sheet on the film with PET-MAD and D3, 16 runs (180 atoms): 201 to 595 s each on 4 vCPUs (AMD EPYC, Intel Xeon).", "r²SCAN+rVV10 relaxation of the stack in our DFT code, 16 runs (180 atoms): 109 to 325 s each on 16 vCPUs (AMD EPYC, Intel Xeon)."]}